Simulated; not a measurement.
{"material": "amorphous In₃₈Ga₃₂Zn₃₀ oxide", "family": "amorphous oxide semiconductors", "design": {"base": "In", "second": "Ga", "second_percent": 32, "third": "Zn", "third_percent": 30, "fourth": null, "fourth_percent": 0}, "nominal_atomic_percent": {"Ga": 13.62, "In": 16.17, "O": 57.45, "Zn": 12.77}, "method": "One cell of this glass, which learned potentials quenched from the melt and DFT then relaxed. One cell's values scatter about the glass's. Springs kept the hot anions from pairing. So fast a quench leaves more disorder than a real glass has, and the composition may really crystallise or unmix. VASP then calculated the cells in r²SCAN+rVV10 at one k-point, without spin. A cell counts as relaxed if no force is over 0.15 eV/Å. A learned potential proposes how the ions follow a strain or a field, and directions in which it slides are pinned. That can leave one cell's modulus a fifth too high. The moduli are Voigt's averages, an upper bound. Neighbours are counted within 1.32 times the cation's usual distance to its three nearest anions, and their means are over the cations. The mean bond length averages each kind of bond's median. The formation energy is from the elements' crystals and molecules, whose runs had their own cutoff and k-meshes, with no correction. The electrons' responses are plain r²SCAN's. The spectrum is of independent electrons on a finer mesh, with the empty bands raised by HSE06's shift. Tauc's line is fitted where α is 30,000 to 200,000 per cm, and no gap is given where it ends well below the cells' lowest transitions. The index is at 633 nm, from ε∞ in a finite field, with that spectrum's dispersion.", "check_against_measurements": {"summary": "Against measurements on dense films and bulk glasses of oxides and oxynitrides, this method's mean error, and its root-mean-square error in a change, were: density 1% low and 5% (45 cases); Young's modulus 18% low and 21% (29 cases); index 1% high and 3% (34 cases); dielectric constant κ 3% low and 37% (76 cases); Tauc gap 13% low and 23% (31 cases, and 1 with no value). Over amorphous materials of all sorts, they were 1% high and 2% for 50 bond lengths, and 1% high and 13% for 53 coordination numbers. No formation energy or thermal conductivity was compared.", "properties": {"density": {"bar": "met", "least_change_taken_as_resolved": "12%"}, "Young's modulus": {"bar": "missed, with an error in a change of 21% (23% among films), against a bar of 11% and 64% for predicting no change", "least_change_taken_as_resolved": "26%"}, "refractive index": {"bar": "missed, with an error in a change of 4.1% among films, against a bar of 3.5% and 19% for predicting no change", "least_change_taken_as_resolved": "7%"}, "dielectric constant κ": {"bar": "missed, with an error in a change of 37% (45% among films), against a bar of 15% and 90% for predicting no change", "least_change_taken_as_resolved": "57%"}, "mean bond length": {"bar": "missed, with an error in a change of 2.7% among films, against a bar of 2% and 22% for predicting no change", "least_change_taken_as_resolved": "4%"}, "mean coordination number": {"bar": "missed, with an error in a change of 13% (15% among films), against a bar of 10% and 69% for predicting no change", "least_change_taken_as_resolved": "17%"}}}, "atoms_in_the_cell": {"Ga": 13, "In": 17, "O": 58, "Zn": 13}, "density_g_per_cm3": 5.985, "youngs_modulus_gpa": 89.546, "mean_coordination": 4.837, "mean_bond_length_angstrom": 2.037, "formation_energy_ev_per_atom": -1.759, "bulk_modulus_gpa": 103.725, "shear_modulus_gpa": 33.016, "failures": [], "structure_from_the_learned_potential": {"cubic_cell_side_angstrom": 10.917, "positions_angstrom": {"Ga": [[4.244, 8.021, 6.213], [1.617, 6.994, 7.557], [0.805, 2.761, 2.238], [5.541, 10.087, 1.008], [8.195, 4.495, 0.112], [5.844, 10.389, 4.18], [10.861, 3.828, 7.877], [2.351, 0.071, 0.754], [0.386, 9.274, 2.354], [10.453, 5.772, 2.406], [0.814, 8.548, 10.172], [3.247, 10.733, 9.155], [2.459, 2.995, 5.424]], "In": [[10.037, 9.291, 7.037], [5.074, 1.839, 7.052], [1.064, 7.793, 4.672], [7.365, 2.024, 4.648], [9.419, 6.356, 5.939], [8.381, 9.868, 10.31], [1.148, 5.07, 10.894], [8.46, 1.248, 1.615], [6.384, 7.174, 1.127], [8.503, 8.728, 3.229], [4.068, 4.588, 8.59], [3.677, 7.512, 10.244], [10.637, 0.775, 4.33], [9.612, 6.622, 9.251], [3.258, 2.626, 10.887], [7.434, 4.208, 7.382], [2.582, 10.512, 5.74]], "O": [[4.687, 2.515, 9.295], [3.209, 4.689, 10.484], [5.799, 5.358, 7.832], [8.535, 7.467, 7.663], [10.488, 7.618, 2.659], [5.755, 7.477, 10.036], [7.062, 9.04, 4.759], [9.783, 5.346, 0.712], [7.353, 9.072, 1.29], [0.3, 8.084, 8.336], [9.814, 8.329, 10.472], [9.238, 1.816, 5.574], [2.106, 1.301, 2.041], [4.035, 10.736, 10.912], [8.285, 5.035, 9.292], [0.676, 6.313, 6.114], [10.027, 2.116, 2.626], [0.466, 10.684, 6.073], [6.216, 0.485, 5.761], [8.485, 10.36, 7.951], [7.338, 3.385, 3.095], [1.11, 9.673, 0.757], [1.997, 0.97, 9.999], [1.645, 9.672, 3.671], [3.752, 0.205, 7.493], [4.665, 6.56, 5.188], [0.395, 5.325, 8.894], [9.624, 0.448, 0.063], [2.405, 8.378, 6.376], [3.216, 6.538, 8.28], [9.807, 5.155, 4.017], [7.318, 0.481, 3.219], [2.426, 7.174, 3.245], [10.217, 2.306, 8.62], [9.443, 4.392, 6.788], [1.119, 4.752, 2.233], [3.498, 3.986, 4.194], [7.393, 6.899, 3.017], [4.774, 10.649, 2.648], [3.711, 3.496, 6.846], [7.48, 5.731, 5.546], [6.694, 0.141, 10.753], [4.495, 2.55, 1.605], [9.866, 10.283, 2.918], [5.627, 8.522, 7.3], [1.015, 2.522, 4.145], [1.671, 7.074, 10.917], [4.561, 8.322, 1.339], [7.623, 2.75, 0.345], [6.656, 5.169, 0.881], [4.28, 9.387, 4.852], [6.195, 3.285, 5.821], [2.505, 9.083, 9.387], [7.124, 2.156, 8.06], [3.399, 1.376, 5.004], [1.004, 3.428, 6.472], [9.887, 8.311, 5.18], [0.979, 2.997, 0.324]], "Zn": [[6.909, 9.83, 6.776], [3.564, 8.751, 3.047], [3.786, 1.589, 3.108], [7.805, 5.079, 3.694], [10.439, 3.566, 5.102], [6.515, 7.096, 8.281], [2.708, 5.38, 3.339], [6.481, 1.889, 9.892], [0.037, 1.588, 10.204], [8.886, 1.406, 7.564], [6.436, 7.183, 4.811], [4.848, 4.674, 5.544], [6.054, 3.522, 1.687]]}}, "structure_relaxed_by_dft": {"cubic_cell_side_angstrom": 10.875, "positions_angstrom": {"Ga": [[4.172, 7.957, 6.262], [1.568, 6.891, 7.551], [0.814, 2.777, 2.235], [5.538, 10.036, 1.0], [8.184, 4.437, 0.096], [5.789, 10.342, 4.18], [10.817, 3.808, 7.864], [2.359, 0.072, 0.762], [0.339, 9.27, 2.336], [10.408, 5.766, 2.399], [0.817, 8.532, 10.125], [3.257, 10.704, 9.12], [2.467, 3.003, 5.406]], "In": [[10.011, 9.273, 7.017], [5.06, 1.834, 7.004], [1.046, 7.804, 4.676], [7.358, 1.993, 4.62], [9.368, 6.34, 5.906], [8.339, 9.819, 10.231], [1.155, 5.071, 10.865], [8.458, 1.193, 1.623], [6.366, 7.122, 1.115], [8.446, 8.686, 3.218], [4.073, 4.58, 8.562], [3.686, 7.489, 10.195], [10.656, 0.75, 4.32], [9.575, 6.6, 9.243], [3.242, 2.624, 10.848], [7.41, 4.181, 7.34], [2.576, 10.476, 5.743]], "O": [[4.663, 2.504, 9.259], [3.215, 4.698, 10.453], [5.795, 5.338, 7.803], [8.503, 7.441, 7.64], [10.398, 7.615, 2.631], [5.772, 7.454, 9.986], [7.025, 9.003, 4.75], [9.762, 5.34, 0.68], [7.317, 9.034, 1.293], [0.281, 8.046, 8.308], [9.768, 8.3, 10.455], [9.219, 1.771, 5.548], [2.103, 1.315, 2.043], [4.04, 10.702, 10.872], [8.298, 4.977, 9.23], [0.66, 6.259, 6.055], [10.005, 2.106, 2.616], [0.472, 10.682, 6.122], [6.201, 0.48, 5.746], [8.451, 10.313, 7.94], [7.346, 3.353, 3.069], [1.115, 9.638, 0.76], [1.99, 0.973, 9.956], [1.55, 9.723, 3.698], [3.765, 0.202, 7.456], [4.589, 6.535, 5.162], [0.448, 5.346, 8.823], [9.612, 0.397, 0.066], [2.335, 8.352, 6.374], [3.244, 6.537, 8.193], [9.757, 5.139, 4.004], [7.216, 0.475, 3.169], [2.368, 7.208, 3.209], [10.142, 2.311, 8.633], [9.412, 4.369, 6.746], [1.128, 4.757, 2.236], [3.499, 3.987, 4.149], [7.335, 6.857, 3.006], [4.704, 10.563, 2.639], [3.715, 3.506, 6.816], [7.424, 5.725, 5.531], [6.664, 0.113, 10.662], [4.489, 2.519, 1.592], [9.765, 10.28, 2.897], [5.585, 8.496, 7.295], [1.029, 2.527, 4.145], [1.68, 7.056, 10.859], [4.54, 8.252, 1.316], [7.623, 2.691, 0.341], [6.637, 5.122, 0.851], [4.237, 9.334, 4.862], [6.185, 3.269, 5.768], [2.51, 9.052, 9.344], [7.089, 2.141, 8.013], [3.42, 1.377, 5.008], [1.025, 3.381, 6.49], [9.837, 8.304, 5.164], [0.983, 3.007, 0.31]], "Zn": [[6.88, 9.783, 6.758], [3.565, 8.729, 3.03], [3.78, 1.582, 3.107], [7.75, 5.05, 3.689], [10.41, 3.556, 5.092], [6.533, 7.075, 8.232], [2.719, 5.42, 3.343], [6.455, 1.872, 9.845], [0.046, 1.562, 10.183], [8.855, 1.396, 7.53], [6.36, 7.166, 4.794], [4.857, 4.669, 5.515], [6.055, 3.468, 1.674]]}}, "run_times": ["melt and quench on the learned potential PET-MAD-S 1.6 (with VASP's single points, to correct its pressure), 6 runs (99 to 101 atoms): 2,031 to 4,524 s each on 16 vCPUs (AMD EPYC, Intel Xeon).", "r²SCAN+rVV10 relaxation in VASP, 6 runs (99 to 101 atoms): 3,477 to 8,025 s each on 16 vCPUs (AMD EPYC, Intel Xeon).", "r²SCAN response to a field in VASP, 4 runs (101 atoms): 2,254 to 5,364 s each on 16 vCPUs (AMD EPYC, Intel Xeon).", "r²SCAN+rVV10 force constants in VASP, 4 runs (101 atoms): 1,094 to 2,614 s each on 16 vCPUs (AMD EPYC, Intel Xeon).", "r²SCAN+rVV10 elastic constants in VASP, 6 runs (99 to 101 atoms): 2,186 to 3,558 s each on 16 vCPUs (AMD EPYC, Intel Xeon).", "HSE06 levels in VASP, 4 runs (101 atoms): 133 to 561 s each on 16 vCPUs (AMD EPYC, Intel Xeon).", "r²SCAN optical spectrum in VASP, 4 runs (101 atoms): 1,899 to 1,999 s each on 16 vCPUs (AMD EPYC, Intel Xeon)."]}